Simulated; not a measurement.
{"formula": "Mn4NiIrAl2", "space_group": "P-4m2", "property": "orbital make-up of the electronic states", "method": {"name": "r²SCAN, with Löwdin's projections of the states", "program": "our DFT code", "known_error": "In our tests on 61 crystals, our DFT code and VASP agreed within 0.05 eV on a centre and 1 point on a share nine times in ten, but another choice of orbitals often changes a share by 10 to 60% of itself, and typically moves a centre by 0.1 eV, or by 0.3 for an early metal's d and 0.7 for a metal's p."}, "notes": ["Our DFT code projects the states on free atoms' orbitals, made orthogonal by Löwdin's method, and our own script averages over energy, so counts and shares are approximate.", "A shell's centre is the mean energy of the middle 80% of its filled states, over all its element's atoms, and its marks are the means around their 10% and 90% points. Its count includes its share of the bonds, so a formally empty shell has one too.", "Energies are from the Fermi level, and states are counted down to −12 eV, or −17 for Al 3p. A shell may have gaps between its marks, so its centre is a mean and needn't be a level. Weight in a distant band can pull a mark far out, and the centre too.", "Densities of states are of both spins, and are converged to about 5%, except beside narrow peaks and in dips. Those at the Fermi level are averaged over about 0.1 eV, so beside a steep edge they take in its tail.", "The rest of the states lies in shells that aren't named, such as most elements' outer s, or in no orbital, as between the atoms. Most metals' empty p shells aren't projected on, so their neighbours' counts and shares take in part of that weight.", "These states are calculated without spin–orbit coupling, which would split Ir 5d.", "The remaining notes are on the crystal's structure and ground state.", "A non-collinear magnetic order, of which none was calculated, may be lower.", "r²SCAN can give a metal moments that are too large, or that the real one lacks, and can choose the wrong order.", "r²SCAN's large moments on Mn made several metals' volumes over 5% too large in our tests."], "values": {"filled_shells": {"Mn 3d": {"electrons_per_atom": 5.6, "centre_eV": -3.19, "lower_mark_eV": -4.9, "upper_mark_eV": -1.1}, "Ni 3d": {"electrons_per_atom": 8.9, "centre_eV": -2.09, "lower_mark_eV": -3.7, "upper_mark_eV": -1.0}, "Ir 5d": {"electrons_per_atom": 8.2, "centre_eV": -3.42, "lower_mark_eV": -5.4, "upper_mark_eV": -1.5}, "Al 3p": {"electrons_per_atom": 2.8, "centre_eV": -3.79, "lower_mark_eV": -6.6, "upper_mark_eV": -0.8}}, "states_at_the_fermi_level_per_eV_per_atom": 0.45, "mean_states_per_eV_per_atom_in_ranges_from_the_fermi_level": {"−1.5 to 0 eV": 0.57, "−0.3 to 0 eV": 0.53, "0 to 0.3 eV": 0.45, "0 to 1.5 eV": 0.74}, "shares_at_the_fermi_level_percent": {"Mn 3d": 51, "Al 3p": 14, "Ni 3d": 12, "Ir 5d": 10, "the rest": 14}, "states_at_the_fermi_level_per_eV_per_atom_of_its_element": {"Mn 3d": 0.45, "Ni 3d": 0.44, "Ir 5d": 0.34, "Al 3p": 0.24}}, "structure": {"cell": {"a": 4.303, "c": 5.764}, "sites": [["Mn", "1a", 0, 0, 0], ["Mn", "1c", 0.5, 0.5, 0.5], ["Mn", "2g", 0, 0.5, 0.2352], ["Ni", "1b", 0.5, 0.5, 0], ["Ir", "1d", 0, 0, 0.5], ["Al", "2g", 0, 0.5, 0.7555]], "relaxed_in": "r²SCAN", "starting_structure": "a calculated one from the Open Quantum Materials Database"}, "ground_state": {"method": "r²SCAN", "program": "our DFT code", "energy_above_hull_meV_per_atom": 18, "magnetic_order": "ferrimagnetic"}, "notes_on_the_results": {"notes": ["Within 1.5 eV of the Fermi level the density of states, per eV and atom and averaged over about 0.1 eV, is highest (1.19) at +1.40 eV. Within 1.5 eV of the Fermi level it is lowest (0.40) at +0.60 eV."]}, "run_times": {"this_property": ["Our DFT code, r²SCAN single point with density of states (8 atoms, 384 k-points, 2,700-point k-mesh for the density of states, spin-polarised): 54 s on 16 vCPUs (AMD EPYC)."]}}